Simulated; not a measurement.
{"formula": "CuZn2MnS4", "space_group": "I-42m", "property": "magnetocrystalline anisotropy and orbital moments", "method": {"name": "r²SCAN with spin–orbit coupling, in the projected form, by second variation, summed by tetrahedra", "program": "dft", "known_error": "On 20 ferromagnetic metals in our tests, given their measured structures and orders, it had the measured easy direction for 16 and the anisotropy constant within a factor of two for 10, but another order can reverse its sign. r²SCAN has no unique form for spins that can tilt. On 60 random magnets with small cells, in the DFT code but with smearing, older PAW data and coarser k-meshes, the spin–orbit part in its multicollinear form, which we trust less, differed from the projected form's by a median of 21%, and had the other sign for 6. In the projected form, second variation came within 10% of self-consistent runs for 56 of the 58 of those that had both."}, "notes": ["The anisotropy is for 0 K, and includes the dipolar energy. We haven't tested the orbital moments against measurements.", "The remaining notes are on the crystal's structure and ground state.", "Without a U, r²SCAN can turn an insulating sulfide or selenide with moments into a metal, as r²SCAN did GaV₄S₈ in our tests, though most such metals had no gap in HSE06 either.", "r²SCAN can give a metal moments that are too large, or that the real one lacks, and can choose the wrong order."], "caution": "The crystal's structure or ground state is in some doubt; see the notes after the results.", "structure": {"cell": {"a": 5.304, "c": 10.976}, "sites": [["Cu", "2a", 0, 0, 0], ["Zn", "4d", 0, 0.5, 0.25], ["Mn", "2b", 0, 0, 0.5], ["S", "8i", 0.2446, 0.2446, 0.1245]], "relaxed_in": "r²SCAN", "starting_structure": "a calculated one from the Alexandria database"}, "values": {"anisotropy_constant_MJ_per_m3": -0.17, "anisotropy_energy_meV_per_magnetic_atom": -0.17, "easy_plane_at_right_angles_to": "c", "direction_is_clear_of_the_k_point_error": true, "field_that_turns_it_out_of_the_plane_T": 1.4, "spin_magnetisation_T": 0.3, "orbital_moments_μB": {"spins along c": {"Cu": 0.025, "Mn": 0.005}, "spins along a": {"Cu": 0.037, "Mn": -0.001}}}, "ground_state": {"method": "r²SCAN", "program": "dft", "energy_above_hull_meV_per_atom": 37, "magnetic_order": "ferromagnetic"}, "notes_on_the_results": {"notes": ["Spin–orbit coupling is added to the collinear state by second variation. In r²SCAN the spin moments within atomic spheres are Cu −0.23, Mn 3.93, S −0.05 μB.", "The spins lie in the plane at right angles to c. Along c they cost 0.167 meV per magnetic atom more, so K = −0.173 MJ/m³, to within about 0.041 from the k-points and how they are summed.", "In meV per magnetic atom, the energy along a less that along c is made of −0.132 from spin–orbit coupling in second variation with smearing, −0.030 from removing the smearing and −0.005 from the dipolar fields between the atoms (without a sample's shape). Half the change in each element's spin–orbit energy is Cu −0.027, Zn −0.007, Mn −0.129, S +0.033. That splits what two elements cause together equally between them, and would add up to the first part if second order were exact.", "Orbital moments are means over a site's atoms, projected on orthogonalised (Löwdin) atomic orbitals, in second variation, and positive where parallel to the atom's spin.", "As a magnet it has no easy axis, and so no magnetic hardness.", "The dipolar part is summed over the spin density of the run without spin–orbit coupling. It leaves out each atom's field on itself, taking an atom to be all the points that lie nearest to it. With touching spheres as the atoms, it would be −0.006 meV per magnetic atom, in place of −0.005.", "In its projected form, r²SCAN sees the spin density only along the direction that is being tested, so a tilt of the spins away from that direction has no exchange field.", "The finest k-mesh has 6,615 points. The directions' energies are summed on it by tetrahedra, which have no smearing but converge more slowly with the k-mesh. The density, the spin and orbital moments and the elements' shares have a Gaussian smearing of 0.1 eV. The PAW data and the cutoff, of 528 eV, are the defaults of the DFT code.", "The remaining notes are on the crystal's structure and ground state.", "The Mn ions lie on a symmetry axis and, by a rough count from the net moment, may have their d level partly filled. Uniform strains that split it led to no clearly lower state, but no run started from a Jahn–Teller distortion that alternates from ion to ion. So r²SCAN could have missed a gap that needs such a distortion, or an order of the orbitals or charges."]}, "run_times": {"this_property": ["r²SCAN single point (8 atoms, 245 k-points, spin-polarised): 18 s on 4 vCPUs (Intel Xeon).", "NumPy and SciPy, dipolar sum over the spin density: 4 s on 4 vCPUs (Intel Xeon).", "r²SCAN single point with force-theorem magnetic anisotropy, continued from the converged state, 2 runs (8 atoms, 245 k-points, spin-polarised): 2.6 min (1,960-point k-mesh for the non-self-consistent bands) and 4.8 min (6,615-point k-mesh for the non-self-consistent bands) on 4 vCPUs (Intel Xeon).", "Together these used 31 vCPU-minutes."]}}